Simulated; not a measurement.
{"formula": "Na2Si3P3", "space_group": "C2/m", "property": "electric field gradients and quadrupole couplings", "method": {"name": "r²SCAN", "program": "dft", "known_error": "In our tests on 74 crystals, 83 quadrupole couplings of various elements lay typically 10% from the measured ones, and within 25% four times in five, though small ones can be far off."}, "notes": ["The gradients are for atoms at rest. Vzz is the tensor's principal value of largest size. A coupling is the size of eQVzz/h, for the isotope's tabulated quadrupole moment Q (Stone, IAEA, INDC(NDS)-0833, 2021). A site's number counts its element's sites in the structure's order.", "The remaining notes are on the crystal's structure and ground state.", "The gap in r²SCAN is typically 20 to 30% too narrow, by our tests."], "caution": "Some of these results are doubtful; see the notes after them.", "structure": {"cell": {"a": 17.398, "b": 3.526, "c": 11.176, "beta": 93.9}, "sites": [["Na", "4i", 0.148, 0, 0.0408], ["Na", "4i", 0.1679, 0, 0.3578], ["Si", "4i", 0.0076, 0, 0.2182], ["Si", "4i", 0.0433, 0, 0.5854], ["Si", "4i", 0.3308, 0, 0.2384], ["P", "4i", 0.2455, 0, 0.8038], ["P", "4i", 0.3756, 0, 0.4363], ["P", "4i", 0.438, 0, 0.1365]], "relaxed_in": "r²SCAN", "starting_structure": "a guess, made by putting other elements into another crystal's structure, and relaxing or resizing it with learned potentials"}, "values": {"sites": {"Na1": {"Vzz_1e21_V_per_m2": -0.184, "asymmetry": 0.98, "isotope": "23Na", "quadrupole_coupling_size_MHz": 0.463, "highest_NQR_line_MHz": 0.266}, "Na2": {"Vzz_1e21_V_per_m2": -0.3, "asymmetry": 0.88, "Vzz_axis": "at 37° to its shortest bond (to P)", "isotope": "23Na", "quadrupole_coupling_size_MHz": 0.755, "highest_NQR_line_MHz": 0.423}, "Si1": {"Vzz_1e21_V_per_m2": -5.25, "asymmetry": 0.15}, "Si2": {"Vzz_1e21_V_per_m2": -3.55, "asymmetry": 0.59}, "Si3": {"Vzz_1e21_V_per_m2": 1.9, "asymmetry": 0.56}, "P1": {"Vzz_1e21_V_per_m2": -6.21, "asymmetry": 0.81}, "P2": {"Vzz_1e21_V_per_m2": -4.47, "asymmetry": 0.16}, "P3": {"Vzz_1e21_V_per_m2": -5.38, "asymmetry": 0.32}}}, "ground_state": {"method": "r²SCAN", "program": "dft", "energy_above_hull_meV_per_atom": 0, "magnetic_order": "none"}, "notes_on_the_results": {"notes": ["Where the asymmetry is near 1, Vzz's sign and axis say little."]}, "run_times": {"this_property": ["r²SCAN single point with electric field gradients (16 atoms, 144 k-points): 9 s on 16 vCPUs (Intel Xeon)."]}}